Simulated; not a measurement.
{"formula": "Ba5Ta4O15", "space_group": "P-3m1", "property": "point defect", "of": {"defect": "F on O's site", "site": ["O", "6i", 0.1633, 0.8367, 0.3859]}, "method": {"name": "HSE06 supercell at one k-point, with the atoms held where r²SCAN left them after a search in PBEsol, and corrected for its size", "program": "VASP 6.6.1, with our DFT code for the band gap and the permittivities, and pydefect 0.10.1 for the correction", "known_error": "Twenty donors' levels were 0.13 eV from measured ones on average, but the eight deeper than 0.1 eV were 0.3 off and the worst 1.2."}, "notes": ["Charges from +1 to −1 were calculated, in a supercell of 72 atoms whose images lie 10.0 Å apart. There, at one mean-value k-point, away from Γ, VASP relaxed nine defect structures with PBEsol, and then, with r²SCAN, the best at each charge that the defect held. A relaxation stops, often at its first step in the second functional, once it is predicted to gain under 4 meV more in the first or 8 meV in the second, and that gain is counted. One that runs out of steps may have up to 50 meV left. The size correction (after Kumagai and Oba) uses a static permittivity of 19 to 49 by axis. Of three sites it is on the one that is lowest at a charge of +1, by 0.57 and 0.68 eV in PBEsol. Its other charges were started only there, and on another site its levels may differ.", "Only the nearest neighbours are listed, so longer bonds may be left out.", "In such a compound of Ta, HSE06's gap may be too wide as well as too narrow, and the levels' depths err with it.", "The remaining notes are on the crystal's structure and ground state.", "In a wide-gap oxide of Ti, V, Nb, Ta, Mo or W, the gap in r²SCAN is typically 0 to 15% below the measured edge of absorption, by our tests.", "With spin–orbit coupling a gap in r²SCAN is usually too narrow, so it needn't be nearer the real one than the gap without."], "caution": "Some of these results are doubtful; see the notes after them.", "structure": {"cell": {"a": 5.8, "c": 11.85}, "sites": [["Ba", "1a", 0, 0, 0], ["Ba", "2d", "1/3", "2/3", 0.2114], ["Ba", "2d", "1/3", "2/3", 0.5681], ["Ta", "2c", 0, 0, 0.3137], ["Ta", "2d", "1/3", "2/3", 0.8962], ["O", "3e", 0.5, 0, 0], ["O", "6i", 0.1633, 0.8367, 0.3859], ["O", "6i", 0.1689, 0.8311, 0.8093]], "relaxed_in": "r²SCAN", "starting_structure": "a measured one from the Crystallography Open Database"}, "values": {"host_band_gap_eV": 4.53, "stable_charges": [1, 0], "further_charges_may_be_stable": true, "transition_levels": [{"charges": "+1/0", "above_valence_band_eV": null, "below_conduction_band_eV": null}]}, "ground_state": {"method": "r²SCAN", "program": "our DFT code", "energy_above_hull_meV_per_atom": 0, "magnetic_order": "none"}, "notes_on_the_results": {"notes": ["VASP then ran HSE06 on two of the defect's structures and on the perfect cell, with the atoms held. Those are the states that were stable in r²SCAN or might become so, and the hybrid hasn't tested any other charge. The valence-band top is the perfect cell's highest level, moved by r²SCAN's step from its k-point to the true top, and the gap of 4.5 eV is HSE06's by our DFT code. These values leave out spin–orbit coupling, which narrows the ground state's gap by 0.11 eV.", "As the Fermi level rises through the gap, the defect's charge goes from +1 to 0. (+1/0) isn't settled: at a charge of 0, the study in r²SCAN, with self-interaction taken out, traps its electron, and the hybrid binds it less than that study does, and by under 0.6 eV if at all, on a structure from that study. It isn't known whether the defect can turn negative.", "Counting from the valence-band top, the study from r²SCAN's energies, in the same gap, has (+1/0) at 4.14 eV. That study's energy at a charge of 0 isn't plain r²SCAN's, whose self-interaction tends to spread a carrier. The trapped electron's energy is taken from its orbital, as calculated in the same structure without that carrier.", "At a charge of +1, it has 1 Ta at 2.04 Å and 2 Ba at 2.72 to 2.84 Å, where O had 1 Ta at 1.85 Å and 2 Ba at 2.68 to 2.75 Å.", "With self-interaction taken out, the study in r²SCAN traps an electron 0.39 eV from the conduction-band bottom, at a charge of 0. Methods can differ by half an eV or more on such a carrier, even on one structure.", "At a charge of −1 the extra electrons spread widely from each of the search's usual starting structures that settled in PBEsol, whose conduction band lies too low. So three distorted starting structures were relaxed again at a k-point where that band lies 0.18 eV higher. None gave a settled structure with those electrons localised in the gap. A DX centre isn't ruled out.", "These further numbers aren't settled. A state at a charge of 0 isn't counted, since a carrier is bound less than in r²SCAN with its self-interaction taken out. If it is counted, then by HSE06's own states, at +1 and 0, (+1/0) lies 0.15 eV below the conduction-band bottom. The energy of so spread an electron depends on the cell. At its one k-point, the perfect crystal's lowest empty level lies 0.07 eV above the conduction-band bottom, and the electron gains up to 0.13 eV by exchange with itself.", "No starting structure put a second electron into the first one's distortion, so a state with two may lie lower than any here, which would deepen its level or add one."]}, "run_times": {"this_property": ["Our DFT code, HSE06 single point with band energies (24 atoms, 36 k-points, bands at 1 k-point): 71 s on 16 vCPUs (AMD EPYC).", "Our DFT code, r²SCAN single point with band energies (24 atoms, 75 k-points, bands at 4 k-points): 15 s on 4 vCPUs (AMD EPYC).", "Our DFT code, r²SCAN DFPT Γ-point phonons, permittivity and Born charges with their ground state (24 atoms, 36 k-points, further k-points of its own for the field's response): 56 s on 16 vCPUs (AMD EPYC).", "pydefect, finite-size charge corrections, 12 runs: 2 to 4 s each on 4 vCPUs, summing to 29 s.", "Its runs, timed or not, include those on the perfect crystal, and the semilocal search for the defect's structures."]}}